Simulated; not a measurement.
{"material": "amorphous Si₆₁Zr₂₁Ge₁₈ oxide", "family": "silicate glasses and oxynitrides", "design": {"base": "Si", "second": "Zr", "second_percent": 21, "third": "Ge", "third_percent": 18, "fourth": null, "fourth_percent": 0, "nitrogen": 0}, "nominal_atomic_percent": {"Ge": 6.0, "O": 66.67, "Si": 20.33, "Zr": 7.0}, "method": "One cell of this glass, which learned potentials quenched from the melt and DFT then relaxed. One cell's values scatter about the glass's. Springs kept the hot anions from pairing. So fast a quench leaves more disorder than a real glass has, and the composition may really crystallise or unmix. VASP then calculated the cells in r²SCAN+rVV10 at one k-point, without spin. A cell counts as relaxed if no force is over 0.15 eV/Å. A learned potential proposes how the ions follow a strain or a field, and directions in which it slides are pinned. That can leave one cell's modulus a fifth too high. The moduli are Voigt's averages, an upper bound. Neighbours are counted within 1.32 times the cation's usual distance to its three nearest anions, and their means are over the cations. The mean bond length averages each kind of bond's median. The formation energy is from the elements' crystals and molecules, whose runs had their own cutoff and k-meshes, with no correction. The electrons' responses are plain r²SCAN's. The spectrum is of independent electrons on a finer mesh, with the empty bands raised by HSE06's shift. Tauc's line is fitted where α is 30,000 to 200,000 per cm, and no gap is given where it ends well below the cells' lowest transitions. The index is at 633 nm, from ε∞ in a finite field, with that spectrum's dispersion.", "check_against_measurements": {"summary": "Against measurements on dense films and bulk glasses of oxides and oxynitrides, this method's mean error, and its root-mean-square error in a change, were: density 1% low and 5% (45 cases); Young's modulus 18% low and 21% (29 cases); index 1% high and 3% (34 cases); dielectric constant κ 3% low and 37% (76 cases); Tauc gap 13% low and 23% (31 cases, and 1 with no value). Over amorphous materials of all sorts, they were 1% high and 2% for 50 bond lengths, and 1% high and 13% for 53 coordination numbers. No formation energy or thermal conductivity was compared.", "properties": {"density": {"bar": "met", "least_change_taken_as_resolved": "12%"}, "Young's modulus": {"bar": "missed, with an error in a change of 21% (23% among films), against a bar of 11% and 64% for predicting no change", "least_change_taken_as_resolved": "26%"}, "refractive index": {"bar": "missed, with an error in a change of 4.1% among films, against a bar of 3.5% and 19% for predicting no change", "least_change_taken_as_resolved": "7%"}, "dielectric constant κ": {"bar": "missed, with an error in a change of 37% (45% among films), against a bar of 15% and 90% for predicting no change", "least_change_taken_as_resolved": "57%"}, "Tauc gap": {"bar": "missed, with an error in a change of 23%, against a bar of 9% and 39% for predicting no change", "least_change_taken_as_resolved": "26%"}, "mean bond length": {"bar": "missed, with an error in a change of 2.7% among films, against a bar of 2% and 22% for predicting no change", "least_change_taken_as_resolved": "4%"}, "mean coordination number": {"bar": "missed, with an error in a change of 13% (15% among films), against a bar of 10% and 69% for predicting no change", "least_change_taken_as_resolved": "17%"}}}, "atoms_in_the_cell": {"Ge": 6, "O": 68, "Si": 21, "Zr": 7}, "density_g_per_cm3": 3.001, "youngs_modulus_gpa": 59.509, "mean_coordination": 4.265, "mean_bond_length_angstrom": 1.739, "formation_energy_ev_per_atom": -2.863, "static_dielectric_constant": 5.998, "refractive_index": 1.611, "tauc_gap_ev": 6.0, "bulk_modulus_gpa": 33.466, "shear_modulus_gpa": 24.721, "electronic_dielectric_constant": 2.55, "hse06_gap_between_levels_at_gamma_ev": 5.642, "failures": [], "structure_from_the_learned_potential": {"cubic_cell_side_angstrom": 11.585, "positions_angstrom": {"Ge": [[5.042, 9.785, 2.518], [7.878, 9.776, 5.227], [8.307, 10.571, 8.189], [10.729, 4.882, 9.218], [2.384, 6.907, 5.321], [5.763, 9.257, 9.361]], "O": [[4.017, 6.525, 4.885], [10.381, 6.904, 3.455], [0.168, 1.19, 1.773], [7.263, 0.356, 10.859], [9.858, 2.382, 0.288], [5.453, 1.68, 9.448], [11.136, 3.306, 8.656], [4.669, 5.113, 10.055], [8.162, 7.42, 2.032], [0.795, 2.922, 11.512], [4.153, 10.659, 3.738], [5.722, 8.391, 3.284], [8.891, 3.524, 6.99], [3.656, 0.606, 7.816], [6.365, 10.374, 1.472], [6.565, 6.197, 0.109], [6.885, 2.921, 0.376], [5.846, 4.787, 5.317], [8.001, 6.7, 4.547], [2.815, 10.16, 6.409], [9.575, 11.284, 9.139], [6.143, 5.798, 2.745], [5.256, 10.341, 10.637], [1.806, 5.369, 0.171], [10.455, 1.956, 5.751], [1.71, 9.561, 11.489], [1.355, 5.397, 4.893], [2.621, 10.155, 9.1], [8.921, 4.844, 9.304], [4.921, 9.799, 7.95], [6.695, 4.557, 7.854], [0.699, 3.161, 4.032], [0.388, 0.437, 8.259], [11.46, 4.609, 1.808], [8.4, 4.96, 1.396], [8.943, 9.097, 4.006], [7.498, 9.271, 9.037], [3.393, 3.037, 8.911], [10.852, 4.987, 10.955], [7.228, 11.23, 4.497], [5.084, 3.09, 2.315], [4.015, 6.775, 0.33], [0.048, 9.763, 9.543], [9.714, 4.12, 4.509], [7.235, 0.377, 8.153], [2.148, 5.28, 9.007], [7.894, 2.623, 9.397], [2.008, 7.051, 7.024], [5.159, 2.655, 6.976], [1.599, 3.197, 6.526], [5.37, 7.616, 9.772], [9.492, 0.716, 3.503], [1.649, 7.735, 9.552], [3.845, 9.343, 1.327], [1.787, 8.282, 4.536], [4.23, 5.064, 7.45], [6.646, 8.706, 5.834], [11.406, 6.198, 8.335], [0.996, 0.196, 4.766], [7.113, 1.428, 2.532], [5.2, 0.949, 0.743], [1.58, 10.085, 2.526], [8.903, 10.218, 6.605], [1.883, 7.59, 1.602], [7.897, 2.176, 4.934], [3.342, 3.546, 4.648], [3.131, 5.393, 2.42], [11.419, 0.524, 10.813]], "Si": [[7.269, 6.126, 1.611], [0.511, 4.458, 0.344], [1.839, 3.754, 5.037], [8.893, 7.549, 3.505], [8.046, 3.859, 8.297], [2.226, 9.186, 1.388], [2.722, 6.291, 1.159], [7.933, 0.945, 3.828], [1.427, 6.607, 8.438], [1.552, 9.301, 9.931], [5.172, 6.441, 10.866], [6.98, 1.22, 9.51], [11.353, 1.7, 0.318], [4.4, 1.946, 8.247], [6.015, 11.254, 0.15], [3.621, 4.641, 8.906], [9.169, 2.971, 5.491], [11.152, 11.29, 9.451], [3.48, 10.559, 7.784], [6.046, 2.11, 1.515], [5.472, 4.249, 6.78]], "Zr": [[8.559, 3.747, 11.474], [2.313, 10.248, 4.439], [4.594, 4.573, 3.475], [6.065, 7.143, 4.718], [11.398, 1.256, 3.699], [0.188, 2.084, 7.276], [11.162, 5.138, 3.638]]}}, "structure_relaxed_by_dft": {"cubic_cell_side_angstrom": 11.505, "positions_angstrom": {"Ge": [[4.934, 9.764, 2.594], [7.867, 9.763, 5.136], [8.262, 10.479, 8.103], [10.742, 4.659, 8.971], [2.411, 6.875, 5.347], [5.733, 9.143, 9.278]], "O": [[4.035, 6.467, 4.913], [10.397, 6.908, 3.368], [0.294, 1.215, 1.744], [7.221, 0.293, 10.795], [9.875, 2.366, 0.266], [5.416, 1.652, 9.406], [11.065, 3.106, 8.308], [4.532, 5.068, 10.092], [8.136, 7.404, 1.993], [0.921, 2.906, 11.384], [4.075, 10.605, 3.884], [5.602, 8.322, 3.271], [8.727, 3.54, 6.828], [3.543, 0.574, 7.847], [6.256, 10.332, 1.543], [6.493, 6.173, 0.131], [6.862, 2.935, 0.225], [5.832, 4.747, 5.337], [8.025, 6.712, 4.521], [2.622, 10.044, 6.541], [9.482, 11.253, 9.073], [6.179, 5.775, 2.776], [5.242, 10.165, 10.608], [1.817, 5.431, 0.193], [10.332, 1.955, 5.591], [1.485, 9.477, 0.048], [1.395, 5.374, 4.874], [2.581, 10.041, 9.234], [8.92, 4.717, 9.187], [4.819, 9.702, 7.917], [6.586, 4.466, 7.908], [0.717, 3.145, 3.997], [0.418, 0.325, 8.164], [11.383, 4.556, 1.72], [8.388, 4.93, 1.339], [8.961, 9.095, 3.936], [7.46, 9.144, 8.912], [3.324, 2.981, 8.93], [10.868, 4.857, 10.724], [7.179, 11.181, 4.368], [5.094, 3.127, 2.208], [3.979, 6.891, 0.366], [11.468, 9.646, 9.496], [9.652, 4.162, 4.397], [7.108, 0.295, 8.081], [2.042, 5.192, 8.982], [7.903, 2.506, 9.272], [2.059, 7.043, 7.05], [5.048, 2.606, 6.942], [1.68, 3.183, 6.493], [5.335, 7.494, 9.643], [9.455, 0.714, 3.361], [1.549, 7.63, 9.578], [3.661, 9.48, 1.433], [1.824, 8.264, 4.559], [4.15, 5.014, 7.456], [6.634, 8.708, 5.771], [11.308, 6.091, 8.158], [0.987, 0.424, 5.057], [7.102, 1.428, 2.353], [5.131, 0.963, 0.666], [1.399, 10.128, 2.691], [8.898, 10.216, 6.508], [1.85, 7.594, 1.759], [7.822, 2.217, 4.738], [3.363, 3.47, 4.559], [3.154, 5.405, 2.434], [11.408, 0.507, 10.718]], "Si": [[7.258, 6.091, 1.59], [0.572, 4.437, 0.271], [1.877, 3.73, 5.0], [8.903, 7.54, 3.447], [7.983, 3.772, 8.209], [2.058, 9.214, 1.536], [2.712, 6.342, 1.209], [7.886, 0.964, 3.671], [1.371, 6.548, 8.406], [1.438, 9.191, 9.984], [5.098, 6.413, 10.821], [6.935, 1.16, 9.444], [11.38, 1.703, 0.276], [4.325, 1.909, 8.241], [5.956, 11.15, 0.168], [3.53, 4.581, 8.909], [9.08, 2.999, 5.355], [11.063, 11.198, 9.375], [3.368, 10.453, 7.88], [6.021, 2.14, 1.37], [5.396, 4.201, 6.787]], "Zr": [[8.592, 3.734, 11.316], [2.246, 10.249, 4.587], [4.623, 4.541, 3.453], [6.071, 7.099, 4.714], [11.344, 1.229, 3.637], [0.346, 1.803, 6.93], [11.142, 5.125, 3.553]]}}, "run_times": ["melt and quench on the learned potential PET-MAD-S 1.6 (with VASP's single points, to correct its pressure), 6 runs (99 to 102 atoms): 10,795 to 19,206 s each on 4 vCPUs (AMD EPYC).", "r²SCAN+rVV10 relaxation in VASP, 6 runs (99 to 102 atoms): 457 to 3,370 s each on 16 vCPUs (AMD EPYC, Intel Xeon).", "r²SCAN response to a field in VASP, 4 runs (99 to 102 atoms): 1,521 to 4,456 s each on 16 vCPUs (AMD EPYC).", "r²SCAN+rVV10 force constants in VASP, 4 runs (99 to 102 atoms): 832 to 1,675 s each on 16 vCPUs (AMD EPYC, Intel Xeon).", "r²SCAN+rVV10 elastic constants in VASP, 5 runs (99 to 102 atoms): 1,530 to 2,315 s each on 16 vCPUs (AMD EPYC, Intel Xeon).", "HSE06 levels in VASP, 4 runs (99 to 102 atoms): 198 to 236 s each on 16 vCPUs (AMD EPYC, Intel Xeon).", "r²SCAN optical spectrum in VASP, 4 runs (99 to 102 atoms): 654 to 1,214 s each on 16 vCPUs (AMD EPYC, Intel Xeon).", "r²SCAN response to a field in VASP (again, by damped steps, as the Born charges had missed their sum rule) (102 atoms): 1,939 s on 16 vCPUs (Intel Xeon).", "r²SCAN+rVV10 elastic constants in VASP, with no result: 1,958 s on 16 vCPUs (Intel Xeon)."]}